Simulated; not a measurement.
{"formula": "FeAu8", "space_group": "I4/mmm", "property": "plasma frequency and Fermi velocity", "method": {"name": "r²SCAN", "program": "The DFT code and BoltzTraP2 26.3.1", "known_error": "In our tests on 28 metals, its plasma frequencies missed the measured ones by 13% in the median and were mostly too high, most of all in the magnets Fe and FeSn, at 1.7 and 2.6 times the measured."}, "notes": ["BoltzTraP2 interpolated the bands from 11634 irreducible k-points. The sums over the Fermi surface are at 300 K, without spin–orbit coupling, averaged over magnetic domains. The plasma frequency is Drude's, unscreened. All electrons are taken to have one mean free path λ, which isn't calculated. Correlations that make electrons heavier are left out.", "These are the figures of the magnetic order that is given, and can change much with that order.", "The remaining notes are on the crystal's structure and ground state.", "r²SCAN puts the magnetic metals Cr, Fe and Co too low in energy beside many of their compounds, so one that has been made can seem unstable, most of all where that element is among its competing phases.", "r²SCAN can give a metal moments that are too large, or that the real one lacks, and can choose the wrong order."], "caution": "The crystal's structure or ground state is in some doubt; see the notes after the results.", "structure": {"cell": {"a": 8.783, "c": 4}, "sites": [["Fe", "2a", 0, 0, 0], ["Au", "8h", 0.3383, 0.3383, 0], ["Au", "8i", 0.3297, 0, 0]], "relaxed_in": "r²SCAN", "starting_structure": "a calculated one from the Alexandria database"}, "values": {"plasma_frequency_eV": 4.61, "rms_fermi_velocity_1e5_m_per_s": 5.98, "resistivity_times_mean_free_path_1e-16_ohm_m2": 15.2, "lowest_plasma_frequency_eV": 4.45, "highest_plasma_frequency_eV": 4.92, "resistivity_times_mean_free_path_along_best_axis_1e-16_ohm_m2": 13.1, "resistivity_times_mean_free_path_along_worst_axis_1e-16_ohm_m2": 16.4}, "ground_state": {"method": "r²SCAN", "program": "dft", "energy_above_hull_meV_per_atom": 43, "magnetic_order": "antiferromagnetic"}, "notes_on_the_results": {"notes": ["The plasma frequency is 4.45 eV in the ab plane and 4.92 along c, with a root mean square of 4.61. On their own k-mesh, these sums have 0.39 states per eV and atom at the Fermi level.", "The resistivity times λ is 16.4 × 10⁻¹⁶ Ω m² in the ab plane and 13.1 along c, with a harmonic mean of 15.2.", "The remaining notes are on the crystal's structure and ground state.", "In its magnetic order, a distortion strains the crystal by up to 0.9% and shifts atoms by up to 0.02 Å, which is averaged out in the structure that is given."]}, "run_times": {"this_property": ["r²SCAN single point with band energies, 84 runs (18 atoms, 300 k-points, spin-polarised): from 54 s (bands at 72 k-points) to 4.3 min (bands at 253 k-points) on 16 vCPUs, summing to 2.3 h.", "BoltzTraP2, band interpolation and Boltzmann transport, 4 runs (18 atoms): from 6 s (16 bands, 72 irreducible k-points) to 29 s (18 bands, 1,482 irreducible k-points) on 4 vCPUs (AMD EPYC), summing to 57 s.", "BoltzTraP2, band interpolation and Boltzmann transport, 2 runs (18 atoms, 18 bands): 55 s (4,140 irreducible k-points) and 6.3 min (11,634 irreducible k-points) on 32 vCPUs (Intel Xeon).", "Together these used 41 vCPU-hours."]}}